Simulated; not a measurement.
{"formula": "BaGe(SO4)2", "space_group": "R-3m", "property": "refractive index and optical absorption", "method": {"name": "r²SCAN by independent particles, moved to HSE06's gap, without excitons, local fields, phonons or spin–orbit coupling", "program": "dft", "known_error": "In our tests on 54 crystals with direct gaps over 1.2 eV, it missed the refractive index measured below the gap by 3% on average, while Abbe numbers were about a quarter too high, and absorption near the edge was often only half the measured."}, "notes": ["Coordinates of k are in the reciprocal axes of the conventional cell.", "The remaining notes are on the crystal's structure and ground state.", "The gap in r²SCAN is typically 20 to 30% too narrow, by our tests."], "structure": {"cell": {"a": 5.356, "c": 18.78}, "sites": [["Ba", "3a", 0, 0, 0], ["Ge", "3b", 0, 0, 0.5], ["S", "6c", 0, 0, 0.2278], ["O", "6c", 0, 0, 0.1501], ["O", "18h", 0.1504, 0.8496, 0.256]], "relaxed_in": "r²SCAN", "starting_structure": "a calculated one from the Alexandria database"}, "values": {"refractive_index_at_long_wavelengths": 1.82, "electronic_permittivity": 3.31, "refractive_index_at_589_nm": 1.85, "refractive_index_at_589_nm_by_polarisation": {"across c": 1.85, "along c": 1.84}, "birefringence_at_long_wavelengths": 0.006, "birefringence_at_589_nm": 0.012, "abbe_number": 41, "onset_of_direct_absorption_at_1_per_μm_eV": 5.42, "onset_above_band_gap_eV": 0.2, "onset_of_direct_absorption_at_10_per_μm_eV": 5.42, "direct_absorption_at_589_nm_per_μm": 0, "efficiency_of_an_ideal_solar_cell_0.5_μm_thick_by_direct_absorption_percent": 0.0}, "ground_state": {"method": "r²SCAN", "program": "dft", "energy_above_hull_meV_per_atom": 104, "magnetic_order": "none"}, "notes_on_the_results": {"notes": ["Every transition is moved up by 0.96 eV, which makes the least direct gap 5.42 eV, as in HSE06. The band gap in HSE06 is 5.22 eV, and without phonons nothing is absorbed between the two.", "The transition across r²SCAN's least direct gap, at the zone-boundary point k = (0.5, 0, 0.5), is allowed: its Kane energy 2|p|²/m is 1.63 eV, as a mean over polarisations (2.4 across c and 0.03 along c).", "The polarisations' onsets lie close together: their spread, from where one reaches 1 per μm to where all do, is 0.03 eV.", "Up to 12 eV, the mean ε₂, smoothed by 0.1 eV, has peaks of 2.7 at 5.6 eV, 5.0 at 7.5 eV, 2.7 at 8.3 eV and 3.5 at 9.5 eV.", "The onsets share the error of HSE06's gap. In our tests on crystals other than halides to which it gave 4 to 6 eV, HSE06 missed 14 measured band gaps by 0.4 eV on average, nearly always too narrow, and 28 edges of absorption by as much, either way."]}, "run_times": {"this_property": ["HSE06 single point with band energies (12 atoms, 36 k-points, bands at 3 k-points): 11 s on 16 vCPUs (AMD EPYC).", "r²SCAN single point with independent-particle optics (12 atoms, 128 k-points, 82 bands, k·p interpolation between the k-points): 40 s on 4 vCPUs (AMD EPYC).", "r²SCAN single point with independent-particle optics (12 atoms, 128 k-points, 1 k-point for the optics, 26 empty bands): 10 s on 4 vCPUs (AMD EPYC).", "Together these used 6.3 vCPU-minutes."]}}